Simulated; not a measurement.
{"material": "amorphous Ta₇₁N₂₉", "nominal_atomic_percent": {"N": 29.0, "Ta": 71.0}, "how_its_cells_were_made": "The learned potential PET-MAD-S 1.6 cooled 6 melts of about 100 atoms (starting temperature 4400 to 4500 K) at 98 to 880 K/ps, with its pressure corrected to DFT's, to 45% of their starting temperature, and then to 300 K in a few ps. VASP, in r²SCAN at one k-point, without spin, then relaxed each glass's atoms and volume at 0 K. Springs keep nitrogen atoms from pairing while a cell is hot, so a real melt might lose that nitrogen as gas. So fast a quench leaves more disorder than a real glass has, and the composition may really crystallise or unmix.", "cell": "Number 5 of 6. One cell's values scatter about the glass's.", "atoms_in_the_cell": {"N": 29, "Ta": 71}, "structure": {"method": "A learned potential's quench, relaxed in r²SCAN by VASP.", "cubic_cell_side_angstrom": 11.354, "positions_angstrom": {"N": [[10.76, 9.47, 8.69], [2.8, 2.6, 7.82], [9.66, 8.27, 2.57], [11.18, 2.74, 10.48], [7.54, 10.99, 4.44], [10.88, 7.23, 10.67], [0.24, 2.27, 1.88], [8.46, 4.75, 6.47], [8.25, 0.76, 1.82], [0.78, 5.91, 2.67], [5.72, 1.95, 1.67], [4.0, 0.31, 8.8], [3.24, 2.99, 1.89], [7.37, 10.26, 8.38], [8.69, 1.61, 5.82], [11.0, 2.04, 4.81], [10.4, 5.75, 5.21], [8.9, 9.35, 10.67], [3.39, 3.0, 4.99], [7.3, 6.38, 1.1], [9.74, 5.65, 1.05], [1.48, 5.12, 9.77], [10.51, 11.25, 0.07], [10.13, 8.58, 5.28], [5.16, 9.81, 2.91], [2.21, 6.38, 5.56], [7.47, 8.75, 5.9], [5.4, 8.1, 11.04], [5.53, 0.05, 6.39]], "Ta": [[3.98, 6.97, 0.63], [10.44, 1.55, 7.01], [3.8, 7.68, 6.28], [0.83, 5.07, 4.57], [1.54, 2.95, 6.07], [7.8, 2.99, 7.2], [6.94, 1.46, 11.34], [6.8, 9.4, 10.22], [6.3, 7.1, 4.84], [4.14, 7.83, 9.21], [1.59, 2.89, 0.33], [3.08, 10.68, 3.16], [6.32, 0.18, 2.61], [6.81, 4.49, 4.97], [8.55, 6.14, 2.88], [0.68, 0.17, 1.62], [3.82, 0.88, 5.21], [11.28, 9.45, 3.6], [8.52, 9.13, 4.1], [6.67, 1.47, 5.23], [6.67, 8.18, 7.71], [2.64, 5.0, 2.06], [5.41, 5.67, 7.47], [2.04, 5.91, 7.68], [8.79, 7.31, 11.1], [10.53, 4.69, 7.25], [0.8, 0.43, 4.87], [11.17, 9.39, 10.74], [8.11, 4.41, 0.33], [8.99, 10.12, 1.33], [1.62, 8.99, 8.25], [3.6, 1.03, 1.09], [10.75, 10.02, 6.75], [4.82, 2.88, 3.43], [0.36, 0.75, 9.77], [4.8, 9.79, 0.79], [0.31, 7.4, 5.98], [11.11, 7.28, 1.53], [3.84, 5.19, 4.85], [9.27, 2.72, 9.48], [5.78, 5.46, 2.43], [3.72, 2.08, 9.7], [4.91, 3.59, 0.58], [6.7, 8.25, 1.94], [7.69, 2.92, 2.63], [6.25, 3.54, 9.46], [5.69, 9.82, 4.95], [2.28, 9.74, 5.58], [9.3, 0.74, 3.83], [2.12, 9.01, 1.22], [8.07, 10.91, 6.59], [6.19, 0.87, 8.48], [9.69, 3.63, 4.78], [2.04, 0.61, 7.57], [4.58, 3.12, 6.83], [9.82, 1.75, 0.71], [1.64, 7.09, 10.41], [1.77, 2.56, 3.35], [3.59, 5.0, 9.87], [8.8, 6.83, 5.99], [1.85, 7.49, 3.66], [2.84, 10.62, 10.23], [1.07, 3.28, 8.81], [10.8, 5.05, 10.5], [8.3, 5.58, 8.75], [4.32, 10.15, 7.55], [10.56, 7.38, 8.57], [9.06, 11.07, 9.47], [10.92, 4.26, 2.07], [6.22, 6.22, 10.47], [4.33, 7.88, 3.2]]}}, "density": {"method": "The volume that VASP's r²SCAN gave after the learned potential's quench.", "known_error": "Against 31 measured amorphous metals it was 3% high on average, and its root-mean-square error in a change was 9%.", "g_per_cm3": 15.0}, "resistivity": {"method": "Calculated by the Kubo–Greenwood formula, in r²SCAN without spin, by our plane-wave PAW DFT code, at 500 eV on a shifted 3×3×3 mesh. The formula's delta function is broadened to a half-width of 0.1 eV at 1/e of its height. The conductivity is averaged over the axes. The structure is VASP's relaxed one, with no thermal motion, so the temperature enters only by the Fermi function. Spin–orbit coupling, localisation beyond the cell, and a real sample's impurities, voids and surfaces are left out.", "known_error": "It narrowly missed our bar on 93 measured amorphous metals with under 40% of Mn, Fe and Co. It was about 10% low on average, and the root-mean-square error of the logarithm was 26% (32% among films), against 53% for one constant. By a split made afterwards, the 71 that are based on transition metals give 21% against 28%, with 83% of clearly different pairs in the right order, where our bar is 85%. All ten that measure over 300 µΩ cm came out at 0.4 to 0.7 of that. Only one of the 93 held nitrogen, and none was a boride or phosphide of an early transition metal.", "cautions": ["Some of these results are doubtful; see the notes after them."], "at_300_k_microohm_cm": 210.0, "at_other_broadenings_microohm_cm": {"0.05 eV": 206.0, "0.2 eV": 211.0, "0.4 eV": 195.0}, "notes_on_the_results": {"cautions": ["In this cell, Bragg reflections are stronger than in most of our glasses, and such partial order can lower the resistivity.", "The ten checked alloys that were calculated at over 200 µΩ cm came out at 0.5 to 1.4 of their measured values, and mostly too low."]}}, "density_of_states": {"method": "Our sums over the same levels, in r²SCAN without spin, by our plane-wave PAW DFT code, each broadened by exp(−x²/s²) with s = 0.15 eV, and counting both spins.", "known_error": "It wasn't checked against measurements. A measured Sommerfeld coefficient is larger than the bare one, by the electrons' coupling to vibrations and spins.", "at_the_fermi_level_per_ev_and_atom": 0.46}, "run_times": ["r²SCAN ground state and Kubo–Greenwood sums in our DFT code (100 atoms): 218 s on 16 vCPUs (AMD EPYC)."]}